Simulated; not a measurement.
{"formula": "HfTiZn4", "space_group": "F-43m", "property": "magnetic ground state among collinear orders", "method": {"name": "r²SCAN", "program": "dft", "known_error": "On metals with no moment on V to Ni or in an f shell in our tests, it told rightly whether a magnet has a net moment or is an antiferromagnet in 4 of 7, gave moments to 7 of 18 that have no magnetic order, and made weak magnets' moments several times too large. Its competing phases and elements may have used any of our builds. Put on one zero, their energies agreed within 0.13 meV per atom in nine of ten, but about one magnetic run in fifty ended in another state."}, "notes": ["The moments are spins alone, and a site's is that within a sphere whose radius is about 0.4 of its atom's shortest bond.", "The values with spin–orbit coupling rest on a further run, with no atom moved and the spins started along c. All the others leave it out.", "The polarisation is averaged over about 0.1 eV.", "r²SCAN can give a metal moments that are too large, or that the real one lacks, and can choose the wrong order."], "caution": "Some of these results are doubtful; see the notes after them.", "structure": {"cell": {"a": 7.186}, "sites": [["Hf", "4a", 0, 0, 0], ["Ti", "4c", 0.25, 0.25, 0.25], ["Zn", "16e", 0.6249, 0.6249, 0.6249]], "relaxed_in": "r²SCAN", "starting_structure": "a calculated one from the Alexandria database"}, "values": {"magnetic_order": "ferromagnetic", "kind_of_order_is_decided_in_this_method": true, "net_moment_μB_per_formula_unit": 2.48, "magnetisation_T": 0.31, "site_moments_μB": {"Hf": 0.42, "Ti": 1.37}, "spin_polarisation_at_fermi_level_percent": 15, "with_spin_orbit": {"sizes_of_spin_moments_μB": {"Hf": 0.44, "Ti": 1.41}, "net_spin_moment_μB_per_formula_unit": 2.6}, "without_it_on_the_same_k_points": {"sizes_of_spin_moments_μB": {"Hf": 0.44, "Ti": 1.41}, "net_spin_moment_μB_per_formula_unit": 2.61}, "list_of_orders": [{"order": "parallel spins", "energy_meV_per_magnetic_atom": 0}, {"order": "spins opposed in 1/4 of the Ti–Ti pairs at 5.08 Å and half at 7.19 Å", "energy_meV_per_magnetic_atom": 27}, {"order": "spins opposed in half of the Ti–Ti pairs at 5.08 Å and all at 7.19 Å", "energy_meV_per_magnetic_atom": 63}, {"order": "spins opposed in 2/3 of the Ti–Ti pairs at 5.08 Å and none at 7.19 Å", "energy_meV_per_magnetic_atom": 84}]}, "ground_state": {"method": "r²SCAN", "program": "dft", "energy_above_hull_meV_per_atom": 0}, "notes_on_the_results": {"notes": ["By their coarse meshes of k-points, the list's energies can be several meV off.", "This is the lowest state found from seven collinear starts. The list's distances and energies, per Ti, are from rougher runs with fewer k-points, on the structure relaxed from parallel spins. With the two compared states relaxed and with the full k-points, the best other state of short period (spins opposed in half of the pairs at 5.08 Å and all at 7.19 Å) lies 56 meV per Ti higher. An order that turns over less often, as with two layers up and two down, or unevenly, as with one spin in four, lies closer to parallel spins, at +23 meV per Ti with the full k-points, but isn't counted as the best other state. The list leaves out further states, from +86 up."]}}